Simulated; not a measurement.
{"formula": "AuScSnTe3", "space_group": "Cmcm", "property": "plasma frequency and Fermi velocity", "method": {"name": "r²SCAN+rVV10", "program": "The DFT code and BoltzTraP2 26.3.1", "known_error": "In our tests on 28 metals, its plasma frequencies missed the measured ones by 13% in the median and were mostly too high, most of all in the magnets Fe and FeSn, at 1.7 and 2.6 times the measured."}, "notes": ["BoltzTraP2 interpolated the bands from 134 irreducible k-points. The sums over the Fermi surface are at 300 K, without spin–orbit coupling. The plasma frequency is Drude's, unscreened. All electrons are taken to have one mean free path λ, which isn't calculated. Correlations that make electrons heavier are left out."], "caution": "Some of these results are doubtful; see the notes after them.", "structure": {"cell": {"a": 4.131, "b": 14.685, "c": 11.037}, "sites": [["Au", "4c", 0, 0.4574, 0.25], ["Sc", "4a", 0, 0, 0], ["Sn", "4c", 0, 0.8055, 0.25], ["Te", "4c", 0, 0.0834, 0.25], ["Te", "8f", 0, 0.3586, 0.0381]], "relaxed_in": "r²SCAN+rVV10", "starting_structure": "a calculated one from the Open Quantum Materials Database"}, "values": {"plasma_frequency_eV": 1.29, "rms_fermi_velocity_1e5_m_per_s": 4.14, "resistivity_times_mean_free_path_1e-16_ohm_m2": 127, "lowest_plasma_frequency_eV": 1.01, "highest_plasma_frequency_eV": 1.57, "resistivity_times_mean_free_path_along_best_axis_1e-16_ohm_m2": 80.0, "resistivity_times_mean_free_path_along_worst_axis_1e-16_ohm_m2": 188}, "ground_state": {"method": "r²SCAN+rVV10", "program": "dft", "energy_above_hull_meV_per_atom": 88, "magnetic_order": "none"}, "notes_on_the_results": {"notes": ["The plasma frequency is 1.57 eV along a, 1.22 along b and 1.01 along c, with a root mean square of 1.29. On their own k-mesh, these sums have 0.10 states per eV and atom at the Fermi level.", "The resistivity times λ is 80.0 × 10⁻¹⁶ Ω m² along a, 173 along b and 188 along c, with a harmonic mean of 127.", "In this method it has few carriers, whose number rests on a slight overlap of the bands, so these figures are only rough."]}, "run_times": {"this_property": ["r²SCAN+rVV10 single point with band energies, 3 runs (12 atoms, 144 k-points): from 15 s (bands at 66 k-points) to 26 s (bands at 320 k-points) on 16 vCPUs (AMD EPYC), summing to 60 s.", "BoltzTraP2, band interpolation and Boltzmann transport, 2 runs (12 atoms, 5 bands): 3 s (66 irreducible k-points) and 3 s (134 irreducible k-points) on 4 vCPUs (AMD EPYC).", "Together these used 16 vCPU-minutes."]}}